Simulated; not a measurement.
{"formula": "K2ReH9", "space_group": "P-62m", "property": "relaxed structure and ground state", "method": {"name": "HSEsol", "program": "dft", "in_general": "The crystal is relaxed with density functional theory in a plane-wave PAW code, using HSEsol, a hybrid of PBEsol with a quarter of exact exchange at short range, with spin. DFT starts from a learned potential's guess (PET-MAD or PET-OMat) where that lies near the starting structure, and from the starting structure too where the guess goes far. A few collinear magnetic orders are tried wherever a moment survives, and the relaxation keeps the starting symmetry unless such an order lowers it. All this is at 0 K, for perfectly ordered crystals, without zero-point energy, spin–orbit coupling, a Hubbard U or long-range dispersion forces. Here r²SCAN relaxes each crystal first and searches its magnetic orders. HSEsol then relaxes it again on a coarser k-mesh, and its energy is corrected to the usual mesh by the change that r²SCAN shows between the two. In HSE06, where we tested it, that leaves an error of about 2 meV per atom in an insulator, and up to 20 in a metal. Where both functionals give a crystal no moments and a gap of over 0.15 eV, and r²SCAN shows that the coarser mesh displaces its structure, that is corrected in the same way.", "caveats": ["HSEsol keeps HSE06's screening length, which HSE06's authors chose partly by its agreement with 13 solids' measured band gaps, and this crystal may have been among them."]}, "values": {"volume_Å3_per_atom": 11.74, "density_g_per_cm3": 3.22, "formation_energy_eV_per_atom": -0.348, "band_gap_eV": 6.34, "least_direct_gap_eV": 6.42, "magnetic_order": "none"}, "structure": {"cell": {"a": 9.43, "c": 5.488}, "sites": [["K", "3f", 0.4079, 0, 0], ["K", "3g", 0.7375, 0, 0.5], ["Re", "1a", 0, 0, 0], ["Re", "2d", "1/3", "2/3", 0.5], ["H", "3f", 0.8233, 0, 0], ["H", "6i", 0.1277, 0, 0.2157], ["H", "6k", 0.1422, 0.5096, 0.5], ["H", "12l", 0.2226, 0.6913, 0.2781]], "relaxed_in": "HSEsol", "starting_structure": "a measured one from the Crystallography Open Database", "before_relaxation": {"space_group": "P-62m", "cell": {"a": 9.599, "c": 5.549}, "sites": [["K", "3f", 0.4124, 0, 0], ["K", "3g", 0.7373, 0, 0.5], ["Re", "1a", 0, 0, 0], ["Re", "2d", "1/3", "2/3", 0.5], ["H", "3f", 0.825, 0, 0], ["H", "6i", 0.1288, 0, 0.2077], ["H", "6k", 0.1442, 0.5127, 0.5], ["H", "12l", 0.2238, 0.6916, 0.2805]]}}, "measured": ["Measured at an unlisted temperature: a = 9.599 Å and c = 5.549 Å (Bronger et al., Zeitschrift für anorganische und allgemeine Chemie 625, 1143, 1999; COD 1520899). The relaxed volume is 4.5% smaller. In the measured cell, the relaxed fractional coordinates put every atom within 0.05 Å of its measured place."], "notes_on_the_results": {"notes": ["Relaxed K₂ReH₉: space group P-62m, 36 atoms in the primitive cell, 11.74 Å³ per atom, 3.22 g/cm³", "Neighbours: K1 has 14 H at 2.88 to 2.99 Å. K2 has 14 H at 2.65 to 3.06 Å. Re1 and Re2 have 9 H at 1.67 to 1.69 Å [ReH₉ tricapped trigonal prism]. H1 has 1 Re at 1.67 Å and 2 K at 2.86 Å. H2 and H4 have 1 Re at 1.69 Å and 3 K at 2.65 to 2.96 Å. H3 has 1 Re at 1.67 Å and 4 K (2 at 2.99, 1 at 3.05 and 1 at 3.06 Å). The shortest K–Re distance is 3.53 Å.", "Formation energy: −0.348 eV per atom, from bcc K (space group Im-3m), hcp Re (space group P6_3/mmc) and H₂ molecules.", "Magnetism: no moments.", "r²SCAN had relaxed the crystal to 11.99 Å³ per atom.", "Band gap (HSEsol): 6.34 eV, indirect, from H to K. The least direct gap is 6.42 eV, at H. On this structure r²SCAN's gap is 5.66 eV, from L to K, and its least direct gap is 5.77 eV."]}, "run_times": {"this_calculation": ["The learned potential PET-MAD, first guess at the structure, which DFT may not use (36 atoms): 11 s on 4 vCPUs (AMD EPYC).", "r²SCAN single point, 2 runs (36 atoms): 15 s (12 k-points) and 37 s (36 k-points, spin-polarised) on 4 vCPUs (AMD EPYC).", "r²SCAN single point, 2 runs (36 atoms, 112 k-points): 9 to 13 s each on 16 vCPUs.", "r²SCAN relaxation (36 atoms, 36 k-points, 4 steps): 9 s on 16 vCPUs (AMD EPYC).", "HSEsol relaxation (36 atoms, 12 k-points, 4 steps): 67 s on 16 vCPUs (AMD EPYC).", "r²SCAN single point with band energies, 2 runs (36 atoms, 45 k-points): 9 s (bands at 47 k-points) and 9 s (bands at 24 k-points) on 16 vCPUs (AMD EPYC).", "HSEsol single point with band energies (36 atoms, 16 k-points, bands at 2 k-points): 71 s on 16 vCPUs (Intel Xeon).", "Together these used 54 vCPU-minutes."]}}